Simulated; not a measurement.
{"formula": "Hf2MoZn2", "space_group": "Cmmm", "property": "Bader charges", "method": {"name": "r²SCAN, with Bader's analysis of the density", "program": "our DFT code", "known_error": "In our tests on over 100 crystals, our DFT code's and VASP's mean charges of an element differed by 0.01 e in the median, and by about 0.3 e at most, in perchlorates, where our DFT code's match a calculation with all the electrons."}, "notes": ["A Bader charge is not an oxidation state: in a salt it's usually smaller, and in an alloy it also counts how the atoms share the space.", "Our own script averages the atoms' charges, and gives any maximum of the density on a bond between two like atoms of a non-metal or metalloid to those atoms.", "Electrons between the atoms, as in an electride, count as an atom's unless the density has a maximum there.", "The values leave out spin–orbit coupling."], "structure": {"cell": {"a": 3.657, "b": 14.37, "c": 3.369}, "sites": [["Hf", "4i", 0, 0.1062, 0], ["Mo", "2c", 0.5, 0, 0.5], ["Zn", "4j", 0, 0.303, 0.5]], "relaxed_in": "r²SCAN", "starting_structure": "a calculated one from the Alexandria database"}, "values": {"mean_charges_e": {"Hf": 1.26, "Mo": -1.01, "Zn": -0.75}, "mean_basin_volumes_Å3": {"Hf": 15.5, "Mo": 21.8, "Zn": 17.9}}, "ground_state": {"method": "r²SCAN", "program": "our DFT code", "energy_above_hull_meV_per_atom": 100, "magnetic_order": "none"}, "run_times": {"this_property": ["Our DFT code, r²SCAN single point with Bader charges (5 atoms, 1,024 k-points): 43 s on 4 vCPUs (Intel Xeon)."]}}